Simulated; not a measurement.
{"formula": "CdC5ONH5Cl2", "space_group": "C2/c", "property": "dielectric response", "method": {"name": "r²SCAN perturbation theory for the field, and r²SCAN+rVV10 finite displacements for the vibrations, at 0 K", "program": "dft"}, "notes": ["Harmonic stretches of bonds to H lie several per cent above the real ones.", "Any group that turns in the real crystal, and would add to the static permittivity, is held here in one orientation.", "The indices and the reflectance, at normal incidence, hold well below the gap and above the vibrations, and the polarisability is by Clausius and Mossotti's relation. A single permittivity is a mean over directions, and the single index and the reflectance follow from the mean electronic permittivity. The principal indices are listed lowest first, and the birefringence is their spread.", "Tensors have x along a and y in the plane of a and b, and a Born tensor is that of the atom at its site's listed position, with a row for each direction of the field. An element's sites are numbered in the structure's order.", "The listed frequencies are harmonic, at Γ and transverse, with each degenerate set given once. Stability away from Γ wasn't calculated.", "The remaining notes are on the crystal's structure and ground state.", "The gap in r²SCAN+rVV10 is typically 20 to 30% too narrow, by our tests."], "structure": {"cell": {"a": 9.147, "b": 15.418, "c": 6.68, "beta": 127.26}, "sites": [["N", "4e", 0, 0.3679, 0.25], ["H", "4e", 0, 0.4339, 0.25], ["H", "8f", 0.0885, 0.2031, 0.6323], ["H", "8f", 0.0882, 0.3651, 0.6174], ["Cd", "4a", 0, 0, 0], ["C", "4e", 0, 0.1887, 0.25], ["C", "8f", 0.0478, 0.2367, 0.4633], ["C", "8f", 0.0486, 0.3252, 0.4585], ["O", "4e", 0, 0.105, 0.25], ["Cl", "8f", 0.2453, 0.0612, 0.9562]], "relaxed_in": "r²SCAN+rVV10", "starting_structure": "a measured one from the Crystallography Open Database"}, "values": {"static_permittivity": 5.88, "electronic_permittivity": 2.98, "ionic_permittivity": 2.9, "refractive_index": 1.73, "principal_refractive_indices": [1.596, 1.756, 1.822], "birefringence": 0.226, "reflectance_below_the_gap": 0.071, "electronic_polarisability_Å3_per_formula_unit": 17.8, "static_permittivity_tensor": [[6.03, 0, 0.95], [0, 5.55, 0], [0.95, 0, 6.06]], "electronic_permittivity_tensor": [[2.62, 0, -0.18], [0, 3.32, 0], [-0.18, 0, 3.01]], "born_charges_e": [{"site": "N", "mean": -0.7, "tensor": [[-0.32, 0, 0.09], [0, -1.26, 0], [0.09, 0, -0.54]]}, {"site": "H1", "mean": 0.53, "tensor": [[0.49, 0, 0.16], [0, 0.76, 0], [0.15, 0, 0.35]]}, {"site": "H2", "mean": 0.14, "tensor": [[0.18, 0.01, 0.04], [0, 0.16, -0.03], [0.02, -0.03, 0.1]]}, {"site": "H3", "mean": 0.22, "tensor": [[0.2, -0.01, 0.04], [-0.04, 0.15, 0.13], [0.01, 0.1, 0.32]]}, {"site": "Cd", "mean": 2.43, "tensor": [[2.32, 0.06, -0.34], [-0.25, 2.47, 0.32], [-0.35, -0.05, 2.5]]}, {"site": "C1", "mean": 1.29, "tensor": [[0.25, 0, -0.04], [0, 3.11, 0], [0, 0, 0.5]]}, {"site": "C2", "mean": -0.47, "tensor": [[-0.23, 0.1, -0.02], [0.25, -0.98, -0.64], [-0.03, -0.21, -0.2]]}, {"site": "C3", "mean": 0.42, "tensor": [[0.12, 0, -0.09], [0.11, 0.94, -0.44], [-0.09, -0.06, 0.19]]}, {"site": "O", "mean": -1.75, "tensor": [[-0.79, 0, 0.17], [0, -3.57, 0], [0.17, 0, -0.89]]}, {"site": "Cl", "mean": -1.21, "tensor": [[-1.24, -0.15, 0.02], [-0.17, -1.02, -0.12], [0.05, -0.08, -1.38]]}], "infrared_active_frequencies_cm-1": [54, 62, 65, 77, 94, 110, 112, 122, 144, 166, 170, 178, 191, 222, 229, 255, 431, 504, 521, 563, 649, 727, 738, 854, 868, 872, 994, 995, 1019, 1059, 1110, 1218, 1275, 1314, 1396, 1427, 1534, 1541, 1611, 1671, 3177, 3178, 3204, 3205, 3482], "permittivity_that_each_adds": [0.2, 0.0, 0.03, 0.38, 0.41, 0.3, 0.44, 0.04, 0.0, 0.11, 0.15, 0.4, 0.0, 0.17, 0.01, 0.03, 0.0, 0.02, 0.01, 0.03, 0.0, 0.06, 0.0, 0.0, 0.01, 0.01, 0.0, 0.0, 0.01, 0.0, 0.0, 0.0, 0.0, 0.0, 0.02, 0.0, 0.03, 0.0, 0.01, 0.02, 0.0, 0.0, 0.0, 0.0, 0.0], "other_optical_frequencies_cm-1": [30, 67, 95, 101, 118, 126, 128, 142, 143, 188, 201, 234, 243, 434, 500, 521, 561, 649, 717, 738, 849, 872, 872, 993, 995, 1017, 1059, 1110, 1218, 1282, 1316, 1399, 1428, 1542, 1542, 1613, 1667, 3177, 3178, 3204, 3205, 3483], "highest_polar_longitudinal_frequency_cm-1": 3490}, "ground_state": {"method": "r²SCAN+rVV10", "program": "dft", "energy_above_hull_meV_per_atom": 171, "magnetic_order": "none"}, "notes_on_the_results": {"notes": ["Of the 2.90 that the ions add to the mean permittivity, 0.44 comes from the vibration at 112 cm⁻¹ (kinetic energy 64% Cl, 17% Cd and 15% C), 0.41 from that at 94 cm⁻¹ (29% N, 26% C and 24% O) and 0.40 from that at 178 cm⁻¹ (38% Cd, 25% C, 18% Cl and 10% O). The lowest vibration that adds 0.1 or more is at 54 cm⁻¹ (53% Cl and 23% C), and adds 0.20. The polar vibrations' mean frequency, weighted by what each adds and taken over inverse squares, is 103 cm⁻¹.", "The lowest optical vibration's kinetic energy is 77% Cl, and the highest one's 93% H.", "The structure's symmetry forbids piezoelectricity."], "on_the_method": {"known_error": "In our tests against measurements, in r²SCAN, electronic permittivities of main-group and closed-shell compounds were typically 4% too high (65 crystals), and static ones under 20 were 4% off (85, mostly measured at room temperature), but no tested crystal was molecular or hydrogen-bonded."}}, "run_times": {"this_property": ["r²SCAN+rVV10 finite-difference Γ-point phonons with their ground state (30 atoms, 36 k-points): 5.7 min on 16 vCPUs (AMD EPYC).", "r²SCAN DFPT permittivity and Born charges with their ground state (30 atoms, 36 k-points, further k-points of its own for the field's response): 17 s on 16 vCPUs (AMD EPYC).", "Together these used 95 vCPU-minutes."]}}